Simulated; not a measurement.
{"formula": "Rh2PdZn9", "space_group": "P4/mmm", "property": "optical response and colour of a metal", "method": {"name": "r²SCAN", "program": "dft", "known_error": "In our tests on 21 metals, its reflectance near 633 nm missed the measured one by 4 percentage points in the median, but by 19 to 28 in copper, TiN and AuAl₂, and in an earlier test by 38 in VN."}, "notes": ["The spectrum is that of independent particles, without local fields or spin–orbit coupling. The free electrons' damping isn't calculated, but taken as 0.1 eV. The transitions between bands are smeared by 0.1 eV, and their lifetimes, which would smooth peaks and dips, are left out.", "A reflectance is a flat surface's at normal incidence, and the colour is that of its mirror reflection in daylight. They and ε are means over polarisations. The film is free-standing and has that mean ε, and the sunlight is AM1.5G. The sphere is far smaller than the wavelength, and a value for a range is a mean over photon energy. The dip is the lowest clear local minimum from 390 to 750 nm, and its place is only rough.", "The lowest plasmon is taken as the first energy at which ε₁ rises through zero with an ε₂ under 2, or under 5 if that zero is sharp. The strongest peak of energy loss can lie far higher. Over 8 eV ε₁ often grazes zero, so the plasmon can be many eV wide, and another zero could have counted. Its energy hasn't been tested against measurement."], "structure": {"cell": {"a": 3.77, "c": 11.479}, "sites": [["Rh", "2g", 0, 0, 0.339], ["Pd", "1a", 0, 0, 0], ["Zn", "1c", 0.5, 0.5, 0], ["Zn", "2e", 0, 0.5, 0.5], ["Zn", "2h", 0.5, 0.5, 0.3318], ["Zn", "4i", 0, 0.5, 0.1701]], "relaxed_in": "r²SCAN", "starting_structure": "a calculated one from the Alexandria database"}, "values": {"unscreened_plasma_energy_of_free_electrons_eV": 5.99, "least_unscreened_plasma_energy_over_polarisations_eV": 5.19, "polarisation_of_plasmon_and_onset": "across c", "lowest_plasmon_eV": 14.34, "interband_onset_eV": null, "reflectance_percent": {"450 nm": 38, "550 nm": 51, "633 nm": 69, "650 nm": 72}, "permittivity_at_633_nm": {"ε1": -8.6, "ε2": 7.1}, "dip_in_reflectance": {"wavelength_nm": 430, "reflectance_percent": 37}, "interband_ε2": {"0.5 eV": 101, "0.75 eV": 64, "1 eV": 28, "1.25 eV": 17, "1.5 eV": 9.0, "2 eV": 6.6, "3 eV": 9.0, "5 eV": 7.9}, "plasmonic_quality_−ε1/ε2_at_633_nm": 1.2, "colour_CIELAB": {"L*": 78, "a*": 10, "b*": 17, "C*": 20}, "sunlight_absorbed_by_an_opaque_piece_percent": 29, "daylight_through_a_10_nm_film_percent": 49, "width_of_hyperbolic_range_eV": 0.0, "absorption_of_a_small_sphere_in_water_um2_per_um3": {"400 to 700 nm": 27, "700 to 1350 nm": 2.8}, "mean_interband_ε2_from_800_to_2500_nm": 40}, "ground_state": {"method": "r²SCAN", "program": "dft", "energy_above_hull_meV_per_atom": 24, "magnetic_order": "none"}, "notes_on_the_results": {"notes": ["The free electrons' plasma energy is 5.99 eV (6.4 across c and 5.2 along c). The plasmon is given for light polarised across c, where the crystal conducts best. That polarisation's ε₁ first rises through zero at 2.55 eV, but with an ε₂ of 7.7 that is too damped to count as a plasmon. The lowest zero that is sharp, or has little loss, is the plasmon at 14.34 eV.", "Up to 8 eV, the mean ε₂ of the transitions between bands has a local peak of 13 at 3.9 eV. For light polarised across c, the ε₂ of the transitions between bands is already over 1 at 0.3 eV, the lowest energy that is looked at, so no onset is given. A clear window, in which it stays under 1 just above the plasmon, is looked for only where the plasmon lies under 5 eV.", "At 633 nm, depending on the polarisation, it reflects 67% across c and 72% along c, a contrast of 5 points.", "Between 0.5 and 5 eV, a small sphere of it in water absorbs with its most prominent peak at 2.28 eV, where its cross-section for each volume is 37 μm² per μm³ and ε is −3.9 + 6.6i for the polarisation that absorbs most. By 5 eV that cross-section has risen further, to 65. The sphere's plasmon needs ε₁ near −3.5 and a small ε₂.", "From 4.20 eV to 4.37 eV, ε₁ is negative for one polarisation and positive for another, and that is the widest of several such stretches. But to count as hyperbolic it has to be larger in size than ε₂ in both, and no such range is 0.05 eV wide. Within that stretch it comes nearest at 4.28 eV, where ε is −2.3 + 10i across c and 0.53 + 9.5i along c."]}, "run_times": {"this_property": ["r²SCAN single point with independent-particle optics (12 atoms, 384 k-points, 192-point k-mesh for the optics, 151 bands, k·p interpolation between the k-points): 1.9 min on 4 vCPUs (AMD EPYC)."]}}